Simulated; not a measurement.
{"title": "COF₂ breaking its C–F bond, on bare 4H-SiC(11-20)", "sort": "an etchant's dissociation", "process": "chemical etching, by neutral molecules or atoms in a vacuum, with no ions, light or solvent", "equation": "the surface + COF₂(g) → CO (on 1 C) + 2 F (each on 1 Si)", "notation": "A star marks an atom that is bound to the rest of the solid, a dot a dangling bond, and (g) one molecule or atom in the gas.", "surface": "bare 4H-SiC(11-20).", "molecules": ["COF₂, carbonyl fluoride"], "series": [{"series": "A molecule breaks one of its bonds on a bare surface (the surface: bare 4H-SiC(11-20))", "what_changes": "the etchant", "here": "COF₂"}, {"series": "A molecule breaks one of its bonds on a bare surface (the etchant: COF₂)", "what_changes": "the surface and its site", "here": "bare 4H-SiC(11-20)"}], "method": {"slab": "The slab was cut from the bulk crystal, with 7 atomic layers and a bare, relaxed back. The lowest 3 are held. The best arrangements from annealing with the learned potential PET-MAD-S were at most 0.01 eV lower in DFT. For this record DFT relaxed all but the 48 held atoms of the slab's 112 (Si₅₆C₅₆), in a periodic cell of 10.65 by 10.07 Å at 90° (1.07 nm²) that is 25 Å high.", "dft": "Plane-wave PAW DFT, with a cutoff of 570 eV (around which the plane waves fade out), a 2×2 mesh of k-points shifted from Γ by 0.5 and 0.5 of a step, Gaussian smearing of 0.01 eV and a dipole correction. Each gas is one molecule in a box, at the same cutoff. Structures were converged on r²SCAN+rVV10's own forces, to 0.03 eV/Å unless a doubt says otherwise, by our optimiser, in which a learned potential only chooses the next point. Each energy is then a single point with a search for lower electronic states, magnetic ones included. The values in HSE06-D3(BJ), rev-vdW-DF2 and RPBE are such single points on r²SCAN+rVV10's structures, and not those methods' own minima or saddles. RPBE has no dispersion term, so can put a state that dispersion binds, as it does a large adsorbed molecule, far too high.", "search": "Paths were searched with the potential PET-MAD (PET-MAD-S 1.6, learned from r²SCAN without spin), with D3(BJ) added. From 6 choices of reacting atoms it relaxed 116 poses with the bonds half made, tried to climb from 18 of them to saddles, and drove the bonds from 10 other starts, and found 13 paths, repeats included. The choices were of these sorts: with only F drawn to Si; with F drawn to Si and C to C; with F drawn to Si and C to Si. One of the lowest paths was then tried in DFT. A lower path, or another reaction altogether, may exist. Any barrier between the gas and the path's start wasn't searched for in DFT. Beside those counts, a second search from 31 new starts, with another learned potential, offered DFT two further paths. DFT also relaxed an adsorbed form that an earlier search had met on this surface, for this step or another. That didn't give this record's adsorbed state. The lowest product was sought from poses of the whole gas, and then by 646 relaxations in another learned potential, with the fragments set down at random sites or as in like cases' products. DFT relaxed 3 of the forms that those searches gave. The times that are listed leave out those searches' runs on the potentials.", "zero_point_terms": "They are harmonic, from the vibrations of 10 atoms at and around the reacting bonds, with all the others held.", "warnings": "The optimiser's points go through the program's interface for dynamics, which can warn of a trajectory's energy whenever the search jumps to an unrelated structure. A real change of electronic state at a given structure shows against its single point, and is then listed as a doubt."}, "known_errors": ["This sort of step hasn't been checked against measurements. Where 17 saddles from the same search were set against experiments, mostly for small molecules on silicon and metals, r²SCAN+rVV10's energy from the gas was off by 0.38 eV on average (70% of their mean size), and too low in 16.", "In a random 44 steps with a whole barrier, a harder search from another seed moved that by a mean 0.04 eV (3%), and lowered no highest saddle by over 0.05 eV, but in two it found only a barrier 0.3 or 0.5 eV (5 or 48%) higher. Of eight with a partial or stray path, it lowered one by 1.05 eV (75% of those barriers' mean). Of 11 with no barrier, it gave a saddle in one. ", "Energies are electronic ones, extrapolated to no smearing, with no zero-point, thermal or entropy terms and no spin–orbit coupling. They hold for this slab and coverage, and the slab's size wasn't varied for this case."], "doubts": ["Some of these results are doubtful; see the notes after them."], "reacting_bonds": {"mechanism_searched": "One C–F bond parts. The halves were drawn towards open atoms of the surface, but are free to end anywhere, or to part further.", "site_and_mechanism": "with F drawn to Si and C to C", "bonds_to_break": ["F115–C113"], "pairs_that_the_search_drew_together": ["Si97–F115", "C107–C113"]}, "outcome": "No barrier was found along this path. DFT followed it downhill to the reacted state. It starts 0.38 eV below the reactants apart, with the gas's nearest atom 2.7 Å from one of the surface's. That took a rough scan of the bonds' lengths out of a shallow minimum, which rose by no more than 0.01 eV. The lowest product found with no other bond of the gas parted is COF (on 1 C and 1 Si) + F (on 1 Si).", "values": [{"quantity": "barrier from the path's start to its end", "definition": "No saddle was found, in r²SCAN+rVV10. The other methods didn't test that.", "eV": {"r²SCAN+rVV10": 0.0}}, {"quantity": "adsorption energy", "definition": "The energy of the path's start less that of the reactants apart. It's negative where the gas binds, before it reacts. Only places near the reacting sites were searched.", "eV": {"r²SCAN+rVV10": -0.38, "HSE06-D3(BJ)": -0.34, "rev-vdW-DF2": -0.3, "RPBE": 0.14}, "agreement": "The slab's 3 methods with dispersion agree on the sign, and span 0.08 eV, or 21% of r²SCAN+rVV10's value. RPBE, without dispersion, has the opposite sign to r²SCAN+rVV10.", "zero_point_term_to_add_eV": {"r²SCAN+rVV10": 0.01}}, {"quantity": "reaction energy", "definition": "The energy of the path's end less that of the reactants apart. It's negative where the step releases energy. The product is the minimum in which this path ends, and may not be the lowest.", "eV": {"r²SCAN+rVV10": -5.03, "HSE06-D3(BJ)": -4.67, "rev-vdW-DF2": -4.73, "RPBE": -3.95}, "agreement": "The slab's 3 methods with dispersion agree on the sign, and span 0.36 eV, or 7% of r²SCAN+rVV10's value. RPBE, without dispersion, has the same sign as r²SCAN+rVV10.", "zero_point_term_to_add_eV": {"r²SCAN+rVV10": 0.0}}, {"quantity": "reaction energy to the lowest product found", "definition": "The energy of the same bond's splitting, to the lowest product of a separate search over sites and conformers, which a learned potential proposed and DFT relaxed. No path to that product was calculated. This case's series take this value. In it C113 is bonded to O114, F116 and C105; F115 is bonded to Si97.", "eV": {"r²SCAN+rVV10": -5.17, "HSE06-D3(BJ)": -5.01, "rev-vdW-DF2": -4.85, "RPBE": -3.98}, "agreement": "The slab's 3 methods with dispersion agree on the sign, and span 0.32 eV, or 6% of r²SCAN+rVV10's value. RPBE, without dispersion, has the same sign as r²SCAN+rVV10."}], "notes": ["DFT's first path had no barrier, and ended on the surface, before anything left, at -4.48 eV from the reactants apart in r²SCAN+rVV10. It then tried the proposed paths whose products the potential put lower. This record gives the second path. The first's end, which may have reacted further, lies at -4.48 eV."], "states": {"about": "All of these are r²SCAN+rVV10's, unless a key names another method. An atom's number is its place in the cell, and a bonded neighbour is any atom within about 1.3 times the sum of the covalent radii, which at a saddle can be a mere contact. Energies count from the surface before the step, with any arriving gas far away. Stiff vibrations are the harmonic ones above 1300 cm⁻¹, of the atoms around the reacting bonds alone. A slab's gap and edges are those of the whole thin slab at its k-points, surface states and underside included, so they aren't the material's own. Those points omit Γ, so they can overstate even the slab's gap, and serve only to compare states. Where a molecule has no bound empty level, its LUMO is a state of its box. The dipole is the whole cell's, and is positive where its positive end is on top.", "in_order": [{"state": "the surface before the step", "is": "a minimum", "bonded_neighbours_Å": {"Si97": "C105 1.76, C112 1.77, C95 1.85", "C107": "Si99 1.76, Si104 1.77, Si87 1.86"}, "bader_charges_e": {"Si97": 2.76, "C107": -2.78}, "gap_eV": {"r²SCAN+rVV10": 1.4, "HSE06-D3(BJ)": 1.97}, "band_edges_from_the_vacuum_eV": {"r²SCAN+rVV10": {"highest_filled": -5.7, "lowest_empty": -4.3}, "HSE06-D3(BJ)": {"highest_filled": -6.03, "lowest_empty": -4.05}}, "dipole_e_Å": 0.0}, {"state": "the arriving gas", "is": "a molecule of COF₂", "lengths_Å": {"F115–C113": 1.32}, "stiff_vibrations_per_cm": [1957], "bonded_neighbours_Å": {"C113": "O114 1.17, F116 1.32, F115 1.32", "F115": "C113 1.32"}, "bader_charges_e": {"C113": 2.49, "F115": -0.65}, "homo_lumo_gap_eV": {"r²SCAN+rVV10": 7.52, "HSE06-D3(BJ)": 9.08}}, {"state": "the path's start", "is": "a minimum", "energy_eV": -0.38, "lengths_Å": {"F115–C113": 1.34, "Si97–F115": 2.69, "C107–C113": 2.79}, "stiff_vibrations_per_cm": [1955], "bonded_neighbours_Å": {"Si97": "C105 1.76, C112 1.77, C95 1.85", "C107": "Si99 1.77, Si104 1.78, Si87 1.87", "C113": "O114 1.17, F116 1.32, F115 1.34", "F115": "C113 1.34"}, "bader_charges_e": {"Si97": 2.8, "C107": -2.75, "C113": 2.47, "F115": -0.68, "sum over the atoms from the gas": -0.08}, "gap_eV": {"r²SCAN+rVV10": 1.41, "HSE06-D3(BJ)": 1.99}, "dipole_e_Å": -0.07}, {"state": "the path's end", "is": "a minimum", "energy_eV": -5.03, "lengths_Å": {"F115–C113": 2.56, "Si97–F115": 1.61, "C107–C113": 1.36}, "stiff_vibrations_per_cm": [2222], "bonded_neighbours_Å": {"Si97": "F115 1.61, C105 1.80, C112 1.82, C95 1.92", "C107": "C113 1.36, Si99 1.91, Si104 1.92, Si87 2.18", "C113": "O114 1.14, C107 1.36", "F115": "Si97 1.61"}, "bader_charges_e": {"Si97": 3.06, "C107": -1.41, "C113": 1.05, "F115": -0.88, "sum over the atoms from the gas": -1.8}, "gap_eV": {"r²SCAN+rVV10": 1.04, "HSE06-D3(BJ)": 1.62}, "dipole_e_Å": -0.11, "other_bonds_since_the_reactants": "Si103–F116 formed, and C113–F116 parted"}]}, "structures": {"about": "Positions in Å of the reacting groups and the atoms that hold them, with the vacuum along +z. The minima and saddles are r²SCAN+rVV10's. The slab is periodic in its plane, so two bonded atoms may be printed a cell apart.", "the path's start": "Si87 6.21 12.59 13.79; C95 6.22 10.70 13.75; Si97 5.15 9.95 15.07; Si99 5.50 14.99 15.06; Si103 9.07 12.48 15.01; Si104 3.73 12.49 15.01; C105 5.33 8.21 15.29; C107 5.32 13.24 15.29; C112 3.58 10.75 15.20; C113 6.15 12.27 17.77; O114 5.23 12.66 18.38; F115 6.28 11.04 17.25; F116 7.31 12.88 17.60", "the path's end": "Si87 6.28 12.53 13.69; C95 6.21 10.69 13.76; Si97 5.27 10.00 15.29; Si99 5.47 15.21 15.04; Si103 8.98 12.53 15.26; Si104 3.55 12.45 15.04; C105 5.32 8.19 15.27; C107 5.21 13.35 15.40; C112 3.62 10.75 15.15; C113 5.61 13.14 16.69; O114 5.81 13.06 17.80; F115 6.01 10.61 16.59; F116 8.17 13.11 16.53"}, "notes_on_the_results": {"doubts": ["By the path's end, C113–F116 parted too. The search didn't ask for that, and the energies include it."]}, "run_times": ["search for the step's paths with the learned potential PET-MAD and D3(BJ) (116 atoms): 3,235 s on 16 vCPUs (AMD EPYC).", "starts for a second search with the learned potential PET-MAD and D3(BJ) (116 atoms): 237 s on 8 vCPUs (AMD EPYC).", "searches for saddles and their ends with a learned potential, and not DFT (116 atoms): 84 s on one shared H100.", "single points on a second search's paths with the learned potential PET-MAD and D3(BJ) (116 atoms): 64 s on 4 vCPUs (AMD EPYC).", "r²SCAN+rVV10 relaxation, with the learned potential PET-MAD choosing the steps, 8 runs (112 to 116 atoms): 85 to 428 s each on 16 vCPUs (AMD EPYC, AMD EPYC 9755, Intel Xeon, Intel Xeon Platinum 8488C).", "r²SCAN+rVV10 single point, with a search for lower electronic states, 12 runs (112 to 116 atoms): 85 to 532 s each on 16 vCPUs (AMD EPYC, AMD EPYC 9755, Intel Xeon, Intel Xeon 6975P-C).", "r²SCAN+rVV10 relaxation of a molecule in the DFT code, with the learned potential PET-MAD choosing the steps (4 atoms): 18 s on 8 vCPUs (AMD EPYC).", "r²SCAN+rVV10 single point of a molecule in the DFT code, with a search for lower electronic states (4 atoms): 19 s on 8 vCPUs (AMD EPYC).", "r²SCAN+rVV10 search for saddles and their ends in the DFT code, with the learned potential PET-MAD choosing the steps, 2 runs (116 atoms): 663 to 7,283 s each on 16 vCPUs (Intel Xeon).", "rev-vdW-DF2 single point, with a search for lower electronic states, 2 runs (112 to 116 atoms): 64 to 99 s each on 16 vCPUs (AMD EPYC, Intel Xeon 6975P-C).", "RPBE single point, with a search for lower electronic states, 2 runs (112 to 116 atoms): 58 to 81 s each on 16 vCPUs (Intel Xeon, Intel Xeon 6975P-C).", "HSE06-D3(BJ) single point, with a search for lower electronic states (116 atoms): 19 s on one H100.", "ωB97M-V single point, with a search for lower electronic states (116 atoms): 52 s on one H100.", "rev-vdW-DF2 single point of a molecule in the DFT code, with a search for lower electronic states (4 atoms): 10 s on 8 vCPUs (AMD EPYC).", "RPBE single point of a molecule in the DFT code, with a search for lower electronic states (4 atoms): 6 s on 8 vCPUs (AMD EPYC).", "HSE06-D3(BJ) single point of a molecule in the DFT code, with a search for lower electronic states (4 atoms): 17 s on 8 vCPUs (AMD EPYC).", "HSE06-D3(BJ) single point, with a search for lower electronic states (112 atoms): 342 s on 16 vCPUs (AMD EPYC).", "rev-vdW-DF2 single points on 2 structures in the DFT code, with a search for lower electronic states, 2 runs (116 atoms): 219 to 232 s each on 16 vCPUs (Intel Xeon, Intel Xeon 6975P-C).", "RPBE single points on 2 structures in the DFT code, with a search for lower electronic states, 2 runs (116 atoms): 285 to 332 s each on 16 vCPUs (Intel Xeon).", "HSE06-D3(BJ) single points on 2 structures in the DFT code, with a search for lower electronic states, 2 runs (116 atoms): 38 to 41 s each on one H100.", "r²SCAN+rVV10 force constants by finite differences in the DFT code, 6 runs (112 to 116 atoms): 584 to 1,223 s each on 16 vCPUs (AMD EPYC 9755).", "r²SCAN+rVV10 force constants by finite differences in the DFT code (4 atoms): 56 s on 8 vCPUs (AMD EPYC)."]}